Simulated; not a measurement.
{"formula": "K2YbCdAs2", "space_group": "P-4m2", "property": "relaxed structure and formation energy", "method": {"name": "r²SCAN+rVV10", "program": "dft", "known_error": "On compounds with a large volume per atom in our tests, it missed measured formation enthalpies by 0.06 eV per atom and volumes by 1.7% on average. Its competing phases and elements may have used any of our builds. Put on one zero, their energies agreed within 0.13 meV per atom in nine of ten, but about one magnetic run in fifty ended in another state."}, "notes": ["A learned potential took the relaxation's first steps, and DFT finished it. No distortion of lower symmetry was looked for, except any that an order of spins or orbitals brings, so the crystal may be unstable against one.", "The values with spin–orbit coupling rest on a further run, with no atom moved. All the others leave it out.", "The hull is built from a list of measured and predicted phases of these elements, in the same method. Most of those were relaxed by a learned potential and then loosely by DFT, which in a few left the potential's cell as it was.", "The formation energy is relative to bcc K, fcc Yb, hcp Cd and grey As.", "Our list of phases has no other structure of this formula, so none was compared.", "r²SCAN binds trivalent Yb too weakly, by about 0.6 eV for each Yb atom beyond its usual error, and divalent YbCl₂ by 0.4, in our tests against measurement.", "Its two gaps alone don't show whether spin–orbit coupling has inverted the bands.", "With spin–orbit coupling a gap in r²SCAN+rVV10 is usually too narrow, unless the bands are inverted, so it needn't be nearer the real one than the gap without."], "caution": "Some of these results are doubtful; see the notes after them.", "values": {"formation_energy_eV_per_atom": -0.859, "energy_above_hull_meV_per_atom": 0, "cohesive_energy_eV_per_atom": 2.78, "band_gap_eV": 0.18, "gap_is_direct": false, "least_direct_gap_eV": 0.23, "density_g_per_cm3": 4.94, "volume_Å3_per_atom": 28.78, "magnetic_order": "none", "formation_energy_with_spin_orbit_eV_per_atom": -0.854, "band_gap_with_spin_orbit_eV": 0.07, "least_direct_gap_with_spin_orbit_eV": 0.11, "dimensions_of_bonding": 3, "is_polar": false, "nearest_neighbours_Å": {"Cd–As": 2.84, "Yb–As": 2.84, "K–As": 3.42}, "neighbours": {"K": "5 As (1 at 3.42 and 4 at 3.54 Å), 2 Yb at 3.69 Å and 2 Cd at 3.69 Å", "Yb": "4 As at 2.84 Å, 4 Cd at 3.31 Å and 4 K at 3.69 Å [YbAs₄ tetrahedron]", "Cd": "4 As at 2.84 Å, 4 Yb at 3.31 Å and 4 K at 3.69 Å [CdAs₄ tetrahedron]", "As": "2 Yb at 2.84 Å, 2 Cd at 2.84 Å and 5 K (1 at 3.42 and 4 at 3.54 Å)"}, "shortest_distances_of_other_pairs_Å": {"K–K": 3.97}, "lowest_mixture_of_other_formulas": [{"formula": "K4CdAs2", "space_group": "R-3m", "share_of_atoms": 0.425, "formation_energy_eV_per_atom": -0.532, "structure_is_from": "the Materials Project"}, {"formula": "Yb4As3", "space_group": "I-43d", "share_of_atoms": 0.292, "formation_energy_eV_per_atom": -1.538, "structure_is_from": "the Materials Project"}, {"formula": "KCdAs", "space_group": "P4/nmm", "share_of_atoms": 0.261, "formation_energy_eV_per_atom": -0.555, "structure_is_from": "the Materials Project"}, {"formula": "K3Cd16", "space_group": "P4/nnc", "share_of_atoms": 0.023, "formation_energy_eV_per_atom": -0.108, "structure_is_from": "the Materials Project"}], "energy_above_that_mixture_meV_per_atom": -37}, "structure": {"cell": {"a": 4.684, "c": 7.872}, "sites": [["K", "2g", 0, 0.5, 0.3615], ["Yb", "1a", 0, 0, 0], ["Cd", "1b", 0.5, 0.5, 0], ["As", "2g", 0, 0.5, 0.7961]], "relaxed_in": "r²SCAN+rVV10", "before_relaxation": {"source": "a calculated one from the Open Quantum Materials Database", "space_group": "P-4m2", "cell": {"a": 4.534, "c": 8.242}, "sites": [["K", "2g", 0, 0.5, 0.3596], ["Yb", "1a", 0, 0, 0], ["Cd", "1b", 0.5, 0.5, 0], ["As", "2g", 0, 0.5, 0.7899]]}}, "notes_on_the_results": {"notes": ["With a gap as narrow as this crystal's, r²SCAN+rVV10 can put the wrong valley lowest, as it does in Ge.", "Through its 4 As, Yb shares edges with 4 Cd, and corners with 4 Yb (Yb–As–Yb 111°). Through its 4 As, Cd shares edges with 4 Yb, and corners with 4 Cd (Cd–As–Cd 111°). That count leaves out K.", "No moments survive from a start with parallel spins.", "The band gap is indirect, from a point near k = (0.17, 0.17, 0.01) to Γ. The least direct gap lies at Γ. r²SCAN puts ytterbium's filled 4f states too high, so the real gap may be much wider than r²SCAN's. Here k is in the reciprocal axes of the conventional cell."]}, "run_times": {"relaxation_and_ground_state": ["The learned potential PET-MAD, first guess at the structure, which DFT may not use (6 atoms): 12 s on 4 vCPUs (AMD EPYC).", "r²SCAN+rVV10 single point, 6 runs (6 atoms): from 8 s (64 k-points, light settings) to 22 s (256 k-points) on 4 vCPUs, summing to 78 s.", "r²SCAN+rVV10 relaxation (6 atoms, 100 k-points, 5 steps): 19 s on 4 vCPUs (AMD EPYC).", "r²SCAN+rVV10 single point with band energies, 2 runs (6 atoms, 128 k-points): 14 s (bands at 14 k-points) and 25 s (bands at 89 k-points) on 4 vCPUs (Intel Xeon).", "r²SCAN+rVV10+SOC single point with band energies (6 atoms, 64 k-points, bands at 12 k-points): 34 s on 4 vCPUs (Intel Xeon).", "r²SCAN+rVV10+SOC single point with band energies (6 atoms, 64 k-points, with a search for the band edges over many further k-points): 12 s on 16 vCPUs (Intel Xeon).", "Together these used 15 vCPU-minutes."]}}